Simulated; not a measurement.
{"formula": "Rh4PtZn5", "space_group": "P4/mmm", "property": "relaxed structure and formation energy", "method": {"name": "r²SCAN", "program": "dft", "known_error": "On alloys and other crystals with few anions or none in our tests, it missed measured formation enthalpies by 0.05 eV per atom and volumes by 1.5% on average. Its competing phases and elements may have used any of our builds. Put on one zero, their energies agreed within 0.13 meV per atom in nine of ten, but about one magnetic run in fifty ended in another state."}, "notes": ["A learned potential took the relaxation's first steps, and DFT finished it. No distortion of lower symmetry was looked for, except any that an order of spins or orbitals brings, so the crystal may be unstable against one.", "The values with spin–orbit coupling rest on a further run, with no atom moved. All the others leave it out.", "The hull is built from a list of measured and predicted phases of these elements, in the same method. Most of those were relaxed by a learned potential and then loosely by DFT, which in a few left the potential's cell as it was.", "In our tests the cohesive energies of 22 transition metals missed by 0.4 eV per atom on average, and a compound carries its elements' errors in proportion.", "The states at the Fermi level are averaged over about 0.1 eV.", "A label such as Rh1 counts that element's sites, in the structure's order.", "The formation energy is relative to fcc Rh, fcc Pt and hcp Zn.", "Our list of phases has no other structure of this formula, so none was compared."], "structure": {"cell": {"a": 2.995, "c": 14.982}, "sites": [["Rh", "2g", 0, 0, 0.2026], ["Rh", "2g", 0, 0, 0.4011], ["Pt", "1a", 0, 0, 0], ["Zn", "1d", 0.5, 0.5, 0.5], ["Zn", "2h", 0.5, 0.5, 0.1051], ["Zn", "2h", 0.5, 0.5, 0.302]], "relaxed_in": "r²SCAN", "before_relaxation": {"source": "a calculated one from the Alexandria database", "space_group": "P4/mmm", "cell": {"a": 3.035, "c": 15.133}, "sites": [["Rh", "2g", 0, 0, 0.2023], ["Rh", "2g", 0, 0, 0.4009], ["Pt", "1a", 0, 0, 0], ["Zn", "1d", 0.5, 0.5, 0.5], ["Zn", "2h", 0.5, 0.5, 0.1051], ["Zn", "2h", 0.5, 0.5, 0.3018]]}}, "values": {"formation_energy_eV_per_atom": -0.486, "energy_above_hull_meV_per_atom": 12, "cohesive_energy_eV_per_atom": 3.97, "band_gap_eV": 0.0, "states_at_fermi_level_per_eV_per_atom": 0.37, "unenhanced_sommerfeld_coefficient_mJ_per_K2_per_mol_of_atoms": 0.87, "density_g_per_cm3": 11.54, "volume_Å3_per_atom": 13.44, "magnetic_order": "none", "formation_energy_with_spin_orbit_eV_per_atom": -0.477, "band_gap_with_spin_orbit_eV": 0.0, "states_at_fermi_level_with_spin_orbit_per_eV_per_atom": 0.38, "dimensions_of_bonding": 3, "is_polar": false, "nearest_neighbours_Å": {"Rh–Zn": 2.57, "Pt–Zn": 2.64}, "neighbours": {"Rh1": "8 Zn (4 at 2.57 and 4 at 2.59 Å), 5 Rh (1 at 2.97 and 4 at 2.99 Å) and 1 Pt at 3.03 Å", "Rh2": "8 Zn (4 at 2.58 and 4 at 2.59 Å) and 6 Rh (1 at 2.96, 1 at 2.97 and 4 at 2.99 Å)", "Pt": "8 Zn at 2.64 Å, 4 Pt at 2.99 Å and 2 Rh at 3.03 Å", "Zn1": "8 Rh at 2.58 Å and 6 Zn (2 at 2.97 and 4 at 2.99 Å)", "Zn2": "4 Rh at 2.57 Å, 4 Pt at 2.64 Å and 5 Zn (1 at 2.95 and 4 at 2.99 Å)", "Zn3": "8 Rh at 2.59 Å and 6 Zn (1 at 2.95, 1 at 2.97 and 4 at 2.99 Å)"}, "lowest_mixture_of_other_formulas": [{"formula": "Rh3PtZn4", "space_group": "R-3m", "share_of_atoms": 0.8, "formation_energy_eV_per_atom": -0.514, "structure_is_by_analogy": true}, {"formula": "RhZn", "space_group": "Pm-3m", "share_of_atoms": 0.2, "formation_energy_eV_per_atom": -0.436, "structure_is_from": "the Materials Project"}], "energy_above_that_mixture_meV_per_atom": 12}, "notes_on_the_results": {"notes": ["No lower state came from starting with parallel spins."]}, "run_times": {"relaxation_and_ground_state": ["The learned potential PET-MAD, first guess at the structure, which DFT may not use (10 atoms): 13 s on 4 vCPUs (Intel Xeon).", "r²SCAN single point, 5 runs (10 atoms): from 9 s (288 k-points, light settings) to 20 s (288 k-points, spin-polarised, light settings) on 4 vCPUs (AMD EPYC), summing to 75 s.", "r²SCAN relaxation (10 atoms, 324 k-points, 4 steps): 6 s on 16 vCPUs (AMD EPYC).", "r²SCAN single point with band energies (10 atoms, 324 k-points, bands at 169 k-points): 9 s on 16 vCPUs (AMD EPYC).", "r²SCAN single point with density of states (10 atoms, 162 k-points, 1,296-point k-mesh for the density of states): 18 s on 4 vCPUs (AMD EPYC).", "r²SCAN+SOC single point with density of states (10 atoms, 162 k-points, 1,296-point k-mesh for the density of states): 24 s on 16 vCPUs (AMD EPYC).", "Together these used 17 vCPU-minutes."]}}